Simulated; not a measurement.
{"formula": "Ni14PtSn", "space_group": "Amm2", "property": "orbital make-up of the electronic states", "method": {"name": "r²SCAN, with Löwdin's projections of the states", "program": "our DFT code", "known_error": "In our tests on 61 crystals, our DFT code and VASP agreed within 0.05 eV on a centre and 1 point on a share nine times in ten, but another choice of orbitals often changes a share by 10 to 60% of itself, and typically moves a centre by 0.1 eV, or by 0.3 for an early metal's d and 0.7 for a metal's p."}, "notes": ["Our DFT code projects the states on free atoms' orbitals, made orthogonal by Löwdin's method, and our own script averages over energy, so counts and shares are approximate.", "A shell's centre is the mean energy of the middle 80% of its filled states, over all its element's atoms, and its marks are the means around their 10% and 90% points. Its count includes its share of the bonds, so a formally empty shell has one too.", "Energies are from the Fermi level, and states are counted down to −12 eV, or −17 for Sn 5s and Sn 5p. A shell may have gaps between its marks, so its centre is a mean and needn't be a level. Weight in a distant band can pull a mark far out, and the centre too.", "Densities of states are of both spins, and are converged to about 5%, except beside narrow peaks and in dips. Those at the Fermi level are averaged over about 0.1 eV, so beside a steep edge they take in its tail.", "The rest of the states lies in shells that aren't named, such as most elements' outer s, or in no orbital, as between the atoms. Most metals' empty p shells aren't projected on, so their neighbours' counts and shares take in part of that weight.", "These states are calculated without spin–orbit coupling, which would split Pt 5d and Sn 5p.", "The remaining notes are on the crystal's structure and ground state.", "r²SCAN can give a metal moments that are too large, or that the real one lacks, and can choose the wrong order."], "values": {"filled_shells": {"Ni 3d": {"electrons_per_atom": 8.8, "centre_eV": -2.2, "lower_mark_eV": -4.1, "upper_mark_eV": -0.7}, "Pt 5d": {"electrons_per_atom": 9.0, "centre_eV": -4.3, "lower_mark_eV": -6.1, "upper_mark_eV": -1.3}, "Sn 5s": {"electrons_per_atom": 1.4, "centre_eV": -9.2, "lower_mark_eV": -11.0, "upper_mark_eV": -2.8}, "Sn 5p": {"electrons_per_atom": 3.1, "centre_eV": -5.08, "lower_mark_eV": -7.5, "upper_mark_eV": -1.8}}, "states_at_the_fermi_level_per_eV_per_atom": 0.97, "mean_states_per_eV_per_atom_in_ranges_from_the_fermi_level": {"−1.5 to 0 eV": 1.82, "−0.3 to 0 eV": 1.09, "0 to 0.3 eV": 1.01, "0 to 1.5 eV": 0.63}, "shares_at_the_fermi_level_percent": {"Ni 3d": 88, "Pt 5d": 2, "Sn 5p": 1, "the rest": 8}, "states_at_the_fermi_level_per_eV_per_atom_of_its_element": {"Ni 3d": 0.98, "Pt 5d": 0.35, "Sn 5s": 0.068, "Sn 5p": 0.19}}, "structure": {"cell": {"a": 8.243, "b": 5.119, "c": 8.749}, "sites": [["Ni", "2a", 0, 0, 0], ["Ni", "2a", 0, 0, 0.5017], ["Ni", "4c", 0.239, 0, 0.1654], ["Ni", "4c", 0.2428, 0, 0.6655], ["Ni", "4d", 0, 0.2516, 0.2493], ["Ni", "4e", 0.5, 0.2507, 0.5863], ["Ni", "8f", 0.2359, 0.2496, 0.9201], ["Pt", "2b", 0.5, 0, 0.836], ["Sn", "2b", 0.5, 0, 0.3365]], "relaxed_in": "r²SCAN", "starting_structure": "a calculated one from the Alexandria database"}, "ground_state": {"method": "r²SCAN", "program": "our DFT code", "energy_above_hull_meV_per_atom": 94, "magnetic_order": "ferromagnetic"}, "notes_on_the_results": {"notes": ["Within 1.5 eV of the Fermi level the density of states, per eV and atom and averaged over about 0.1 eV, is highest (2.99) at −1.45 eV. Within 1.5 eV of the Fermi level it is lowest (0.29) at the upper end of that range."]}, "run_times": {"this_property": ["Our DFT code, r²SCAN single point with density of states (16 atoms, 320 k-points, 1,800-point k-mesh for the density of states, spin-polarised): 11 min on 16 vCPUs (Intel Xeon)."]}}